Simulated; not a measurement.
{"formula": "La3Y2NpN6", "space_group": "C2/m", "property": "plasma frequency and Fermi velocity", "method": {"name": "r²SCAN", "program": "The DFT code and BoltzTraP2 26.3.1", "known_error": "In our tests on 28 metals, its plasma frequencies missed the measured ones by 13% in the median and were mostly too high, most of all in the magnets Fe and FeSn, at 1.7 and 2.6 times the measured."}, "notes": ["BoltzTraP2 interpolated the bands from 1120 irreducible k-points. The sums over the Fermi surface are at 300 K, without spin–orbit coupling. The plasma frequency is Drude's, unscreened. All electrons are taken to have one mean free path λ, which isn't calculated. Correlations that make electrons heavier are left out.", "In reality an actinide's 5f bands are much changed by spin–orbit coupling and by correlation, which are left out, so these figures are only a rough guide wherever those bands reach the Fermi level.", "These are the figures of the magnetic order that is given, and can change much with that order.", "The remaining notes are on the crystal's structure and ground state.", "A partly filled 5f shell has several states in r²SCAN, and a calculation can end in one that is up to 0.1 eV per atom above the lowest, with another gap and another ranking of the magnetic orders. In our tests, r²SCAN's volumes for metals with moments on uranium, plutonium or americium ran from 6% too small to 15% too large.", "The ground state's moments on neptunium are the spins alone, without the orbital moments that spin–orbit coupling brings. The real moments on neptunium, and their order, may be quite different, and in many such metals they vanish.", "DFT can miss strong correlation in the 5f bands of neptunium, so the real states at the Fermi level may be quite different.", "r²SCAN can give a metal moments that are too large, or that the real one lacks, and can choose the wrong order."], "structure": {"cell": {"a": 6.204, "b": 10.741, "c": 6.287, "beta": 109.19}, "sites": [["La", "2a", 0, 0, 0], ["La", "4g", 0, 0.3317, 0], ["Y", "4h", 0, 0.1664, 0.5], ["Np", "2d", 0, 0.5, 0.5], ["N", "4i", 0.2513, 0, 0.7284], ["N", "8j", 0.2371, 0.3381, 0.7256]], "relaxed_in": "r²SCAN", "starting_structure": "a calculated one from the Alexandria database"}, "values": {"plasma_frequency_eV": 2.8, "rms_fermi_velocity_1e5_m_per_s": 5.09, "resistivity_times_mean_free_path_1e-16_ohm_m2": 32.6, "lowest_plasma_frequency_eV": 2.59, "highest_plasma_frequency_eV": 2.98, "resistivity_times_mean_free_path_along_best_axis_1e-16_ohm_m2": 29.1, "resistivity_times_mean_free_path_along_worst_axis_1e-16_ohm_m2": 38.7}, "ground_state": {"method": "r²SCAN", "program": "dft", "energy_above_hull_meV_per_atom": 14, "magnetic_order": "antiferromagnetic"}, "notes_on_the_results": {"notes": ["The plasma frequency is 2.98 eV normal to the bc plane, 2.84 along c and 2.59 along b, with a root mean square of 2.80. On their own k-mesh, these sums have 0.19 states per eV and atom at the Fermi level.", "The resistivity times λ is 29.1 × 10⁻¹⁶ Ω m² at 19° from the normal to the bc plane, 31.3 at 19° from c and 38.7 along b, with a harmonic mean of 32.6."]}, "run_times": {"this_property": ["r²SCAN single point with band energies, 9 runs (24 atoms, 256 k-points, spin-polarised): from 95 s (bands at 164 k-points) to 5.9 min (bands at 424 k-points) on 16 vCPUs, summing to 33 min.", "BoltzTraP2, band interpolation and Boltzmann transport, 4 runs (24 atoms, 12 bands): from 3 s (72 irreducible k-points) to 9 s (1,120 irreducible k-points) on 4 vCPUs (AMD EPYC), summing to 19 s.", "Together these used 8.8 vCPU-hours."]}}